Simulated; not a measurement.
{"formula": "Rb4Mn3F10", "space_group": "I4/mmm", "property": "magnetocrystalline anisotropy and orbital moments", "method": {"name": "r²SCAN with spin–orbit coupling, in the projected form, by second variation", "program": "dft", "known_error": "On insulators with first-row d³ or high-spin d⁵ ions in our tests, it missed the measured anisotropy by up to 0.35 meV per magnetic atom. On eight of those in the DFT code, second variation missed by up to 0.13 meV, which was half of that crystal's measured value, and gave the wrong sign for one with a tiny anisotropy. r²SCAN has no unique form for spins that can tilt. On 60 random magnets with small cells, in the DFT code but with older PAW data and coarser k-meshes, the spin–orbit part in its multicollinear form, which we trust less, differed from the projected form's by a median of 21%, and had the other sign for 6. In the projected form, second variation came within 10% of self-consistent runs for 56 of the 58 of those that had both."}, "notes": ["The anisotropy is for 0 K, and includes the dipolar energy. We haven't tested the orbital moments against measurements.", "The remaining notes are on the crystal's structure and ground state.", "In our tests on five chlorides and bromides, the gap in r²SCAN with a U was up to 1.5 eV too narrow. We have tested no fluoride, whose gap may be several eV too narrow.", "r²SCAN+U can choose the wrong magnetic order, or give one to a crystal that really has none."], "structure": {"cell": {"a": 4.243, "c": 30.788}, "sites": [["Rb", "4e", 0, 0, 0.2969], ["Rb", "4e", 0, 0, 0.4315], ["Mn", "2a", 0, 0, 0], ["Mn", "4e", 0, 0, 0.1383], ["F", "4c", 0, 0.5, 0], ["F", "4e", 0, 0, 0.069], ["F", "4e", 0, 0, 0.2065], ["F", "8g", 0, 0.5, 0.1374]], "relaxed_in": "r²SCAN+U (U = 1.7 eV on Mn)", "starting_structure": "a calculated one from the Alexandria database"}, "values": {"anisotropy_constant_MJ_per_m3": 0.022, "anisotropy_energy_meV_per_magnetic_atom": 0.013, "easy_axis": "c", "hard_axis": "[1 −1 0]", "direction_is_clear_of_the_known_error": false, "orbital_moments_μB": {"spins along c": {"Mn1": 0.002, "Mn2": 0.002}, "spins along [110]": {"Mn1": 0.002, "Mn2": 0.002}}}, "ground_state": {"method": "r²SCAN+U", "program": "dft", "energy_above_hull_meV_per_atom": 0, "magnetic_order": "antiferromagnetic"}, "notes_on_the_results": {"notes": ["In the calculated order, spins are opposed in all of the Mn1–Mn1 pairs at 4.24 Å and in all of the Mn2–Mn2 pairs at 4.24 Å. An element's sites are numbered as they come in the structure. The real crystal's pattern can be another.", "Spin–orbit coupling is added to the collinear state by second variation. In r²SCAN the spin moments within atomic spheres are Mn1 ±4.23, Mn2 ±4.21, F3 ±0.04 μB. This calculation leaves out the U, so its moments and gap differ from the ground state's. Without spin–orbit coupling, and on a rough k-mesh, the gap is about 3.5 eV.", "The easiest direction comes out as c. Spins along [110] cost 0.0129 meV per magnetic atom more, and along [1 −1 0], the hardest, 0.0134. The barrier between the first two is K = 0.0224 MJ/m³. K is less than semilocal functionals usually miss by in an insulator, so which direction is easier isn't settled. The order has less symmetry than the crystal, and this is for the domain whose spins are reversed by the shortest step along [1 −1 1] and kept by that along [111].", "In meV per magnetic atom, the energy along [110] less that along c is made of +0.0006 from spin–orbit coupling in second variation and +0.0123 from the dipolar fields between the atoms (without a sample's shape). Half the change in each element's spin–orbit energy is Rb +0.0004, Mn +0.0017, F −0.0014. That splits what two elements cause together equally between them, and would add up to the first part if second order were exact.", "Orbital moments are means over a site's atoms, projected on orthogonalised (Löwdin) atomic orbitals, in second variation, and positive where parallel to the atom's spin.", "The dipolar part is summed over the spin density of the run without spin–orbit coupling. It leaves out each atom's field on itself, taking an atom to be all the points that lie nearest to it. With touching spheres as the atoms, it would be +0.0121 meV per magnetic atom, in place of +0.0123.", "In its projected form, r²SCAN sees the spin density only along the direction that is being tested, so a tilt of the spins away from that direction has no exchange field.", "The finest k-mesh has 160 points, with a smearing of 0.05 eV. The directions are compared by their free energies at that smearing. The PAW data and the cutoff, of 627 eV, are the defaults of the DFT code."]}, "run_times": {"this_property": ["r²SCAN single point (34 atoms, 20 k-points, spin-polarised): 39 s on 8 vCPUs (Intel Xeon).", "NumPy and SciPy, dipolar sum over the spin density: 60 s on 8 vCPUs (Intel Xeon).", "r²SCAN single point with force-theorem magnetic anisotropy, continued from the converged state, 2 runs (34 atoms, 20 k-points, spin-polarised): 96 s and 5.5 min (160-point k-mesh for the non-self-consistent bands) on 8 vCPUs (Intel Xeon).", "Together these used 70 vCPU-minutes."]}}